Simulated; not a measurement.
{"material": "amorphous SiO₂/largely crystalline HfO₂ with an oxide layer of 75% Ta and 25% Pm", "family": "dipole layers between amorphous silica and largely crystalline hafnia", "design": {"dopant": "Pm", "codopant": "Ta", "share": 75}, "added_cations_1e14_per_cm2": {"Pm": 1.81, "Ta": 5.44}, "method": "Learned potentials made this structure. NEP89 quenched the two films, and PET-MAD relaxed them, and then, with every mass set to 25 u, melted the middle of the stack at 5000 K, held it at 3200 K for 4.5 ps, cooled it to 1400 K in 9 ps and then to 100 K, and relaxed it. r²SCAN in our DFT code at 500 eV (PAW, Γ point, dipole correction) then relaxed it for up to 12 steps, towards 0.12 eV/Å. Atoms tagged 0 stayed where the potentials put them, and those tagged 2 moved as one body. The undoped stacks' and crystalline oxides' values were calculated beforehand in our DFT code, with the same PAW files. A threshold shift is the vacuum step of a blank, which is the same stack with a layer of HfO₂, less this stack's. The learned potential is poor for open 4f shells, so it melted La in place of Pm, and only the DFT relaxation tells the two apart. There Pm is trivalent, with its 4f electrons held in the core, so their levels are left out of the gap.", "check_against_measurements": "This method missed its check: for six elements, differences between mean shifts were 0.32 V off, where 0.25 was allowed and predicting no change gives 0.44. That supports a large change's direction, and not its size. The other quantities are unchecked. No measured shift was compared for Pm.", "limits": "There is no silicon channel, gate metal or fixed charge, and the layer was put at the interface by hand. The potentials have no explicit long-range electrostatics. PET-MAD's energies favour large dipoles more than r²SCAN's do, so it probably exaggerates differences between layers. The slab's free faces can set its gap. The melt's height is fixed by an assumed volume for each oxide, which the added thickness mostly repeats.", "note": "This is one small glass. Its step scatters from glass to glass by 0.6 to 1.2 V, depending on the layer, so only the mean of many is a prediction. A state's shares are as our DFT code divides it among the atoms, and another division would give other shares.", "caution": "Some of these results are doubtful; see the notes after them.", "zero_of_the_shifts": "The blank only adds HfO₂ to HfO₂, which should shift nothing, yet its vacuum step lies 0.26 ± 0.05 V from that of the stack with no layer, for an unknown cause. So the zero of these shifts is unsure by about that much, and those from the blank were mostly more negative than the measured ones. This layer's mean shift is negative from the blank and positive from the stack with no layer, so the calculation doesn't show which way it moves a threshold.", "threshold_shift_of_all_cells_V": {"mean": -0.23, "standard_error": 0.068, "cells": 128, "mean_from_the_stack_with_no_layer": 0.035}, "r2SCAN": {"vacuum_step_hafnia_less_silica_eV": -2.336, "slab_gap_eV": 2.409, "highest_filled_state_shares": {"O": 0.95, "Si": 0.05, "Hf": 0.0, "Ta": 0.0, "Pm": 0.0}, "lowest_empty_state_shares": {"O": 0.34, "Si": 0.01, "Hf": 0.05, "Ta": 0.61, "Pm": 0.0}, "threshold_shift_V": 0.43, "largest_force_left_eV_per_angstrom": 0.66, "dopants": {"Pm": {"effective_coordination_number": 4.52, "oxygen_bond_angstrom": 2.276, "share_of_its_oxygens_on_Si": 0.89, "share_of_its_oxygens_on_Hf": 0.22}, "Ta": {"effective_coordination_number": 4.63, "oxygen_bond_angstrom": 1.923, "share_of_its_oxygens_on_Si": 0.08, "share_of_its_oxygens_on_Hf": 0.72}}, "Si_O_Si_bridges": 43, "oxygens_on_one_Si": 10, "O_O_bonds": 0}, "structure_from_the_learned_potentials": {"cell_angstrom": [10.5, 10.5, 30.0], "elements": "O O O O O Si O Si O O O O Si O Si O Si O Si O O O O Si O Si Si Si O Si O O O Si O Si Si O Si Si O O Si O O Si O Si O O O O O O O Si Si O O O O Si O O O O O O Si O O Si O Hf O O O O Hf Hf O O Hf O O Hf O O Hf O Hf O O O O O Hf O Hf O O O O O O O Hf O O O Hf Hf Hf O O Hf O Hf Hf O O O Hf Hf Hf O O O O O O Hf Hf Hf O O Hf O O O O O O Hf Ta Pm O O O O O Ta O O O O O O O Ta O O O Ta Ta O O Pm O Ta", "tags": "00010111010101100110000000010110111000000010110111001100010111111011110112222121121122112121222212112222122121122112121222111122211211121111121211111111111111111111111111", "positions_angstrom": [[1.98, 3.914, 8.101], [7.871, 2.614, 8.219], [5.545, 5.747, 6.723], [5.122, 8.162, 10.715], [4.013, 0.08, 6.143], [1.295, 1.722, 12.059], [4.738, 3.783, 11.188], [0.256, 4.551, 11.838], [9.98, 6.447, 5.341], [7.595, 9.452, 15.379], [4.756, 4.007, 8.491], [3.015, 7.787, 12.222], [0.583, 4.335, 8.831], [7.289, 9.328, 10.356], [4.122, 6.988, 11.384], [0.914, 9.46, 9.081], [7.845, 2.907, 6.604], [0.206, 2.922, 12.081], [2.002, 0.063, 9.655], [8.814, 4.104, 6.083], [8.344, 1.584, 5.769], [6.611, 7.559, 8.4], [1.002, 4.284, 5.687], [5.262, 9.753, 6.759], [1.362, 9.98, 6.567], [8.335, 0.04, 6.291], [10.143, 5.045, 6.182], [7.266, 9.472, 13.755], [5.351, 8.254, 6.136], [7.343, 0.436, 11.203], [1.219, 0.305, 12.791], [2.798, 0.661, 8.395], [9.686, 8.82, 11.36], [8.255, 8.183, 11.373], [2.697, 2.42, 12.703], [9.176, 7.733, 5.98], [5.084, 4.227, 6.921], [10.095, 8.07, 7.276], [2.203, 3.553, 6.513], [0.196, 9.522, 7.632], [6.27, 3.27, 6.353], [4.989, 9.603, 8.346], [3.633, 2.735, 13.985], [9.394, 0.018, 7.546], [5.813, 0.803, 11.199], [4.973, 4.754, 9.896], [2.123, 1.965, 6.208], [5.418, 4.548, 12.47], [7.61, 8.141, 12.898], [8.445, 1.284, 10.389], [6.756, 10.362, 6.63], [8.835, 9.25, 5.362], [4.859, 6.076, 12.514], [8.07, 6.782, 10.706], [10.26, 2.956, 9.004], [2.582, 0.539, 6.795], [6.294, 7.138, 6.853], [2.927, 9.702, 10.576], [7.734, 7.048, 6.172], [4.924, 3.651, 13.716], [8.463, 3.897, 10.432], [7.868, 5.2, 11.194], [3.883, 6.001, 10.093], [1.379, 5.083, 12.952], [1.511, 1.387, 10.473], [10.331, 5.324, 7.784], [3.02, 3.596, 15.289], [0.816, 4.915, 10.328], [8.77, 2.645, 9.54], [7.015, 4.673, 12.515], [3.7, 4.014, 6.105], [5.912, 8.66, 9.396], [6.096, 7.117, 16.761], [1.852, 7.369, 23.131], [5.35, 0.686, 24.659], [0.102, 0.999, 22.832], [5.349, 3.493, 24.597], [0.05, 5.911, 19.403], [8.853, 2.119, 23.126], [7.326, 8.548, 17.238], [5.677, 9.77, 13.899], [1.85, 0.686, 24.654], [5.148, 1.002, 19.078], [0.248, 0.283, 19.3], [5.354, 8.746, 24.605], [5.353, 7.37, 23.135], [5.371, 4.911, 20.232], [0.049, 3.028, 19.036], [3.603, 10.034, 24.23], [2.087, 4.965, 20.517], [0.104, 10.036, 24.228], [5.471, 10.123, 20.477], [3.602, 1.0, 22.838], [8.853, 5.934, 24.656], [5.348, 5.932, 24.658], [7.106, 8.778, 22.653], [1.777, 1.442, 19.217], [0.102, 6.252, 22.836], [9.02, 1.154, 19.207], [5.35, 7.669, 21.127], [1.851, 5.932, 24.652], [3.602, 6.253, 22.836], [1.848, 3.493, 24.591], [7.102, 6.254, 22.843], [8.023, 9.948, 19.253], [3.596, 3.522, 22.641], [0.1, 4.782, 24.221], [8.965, 7.484, 17.81], [0.102, 8.773, 22.65], [8.772, 4.839, 20.794], [0.203, 4.156, 20.643], [3.598, 4.783, 24.222], [5.351, 2.118, 23.129], [8.652, 2.201, 20.906], [7.883, 0.126, 12.736], [7.103, 10.036, 24.234], [8.677, 4.269, 16.474], [1.851, 2.118, 23.123], [7.016, 8.818, 20.61], [1.855, 8.744, 24.6], [8.851, 3.494, 24.595], [0.097, 3.524, 22.638], [3.749, 3.852, 20.647], [5.453, 6.006, 18.279], [2.038, 6.507, 19.008], [1.79, 2.403, 17.342], [7.1, 3.527, 22.643], [7.102, 1.004, 22.845], [8.854, 8.745, 24.608], [2.09, 7.647, 20.724], [3.433, 5.032, 18.128], [7.1, 4.784, 24.227], [7.088, 3.679, 20.49], [3.76, 8.735, 20.468], [6.897, 2.32, 18.809], [8.857, 0.687, 24.656], [5.376, 0.273, 15.717], [1.822, 2.418, 20.976], [3.992, 7.375, 18.928], [8.678, 7.539, 20.899], [5.525, 4.12, 17.09], [3.611, 8.776, 22.649], [0.925, 5.041, 16.988], [8.853, 7.372, 23.136], [3.559, 3.338, 17.114], [4.009, 10.392, 12.312], [3.679, 2.612, 19.083], [6.815, 7.476, 19.106], [2.746, 6.492, 15.297], [6.466, 5.256, 10.087], [4.483, 1.666, 17.079], [10.441, 3.451, 16.834], [4.083, 1.275, 14.489], [6.759, 1.937, 15.728], [7.412, 5.002, 18.728], [9.397, 5.337, 12.129], [0.359, 3.47, 15.063], [6.031, 10.199, 17.644], [0.055, 6.665, 14.706], [2.516, 8.237, 16.042], [3.241, 0.018, 19.381], [9.002, 1.96, 17.332], [1.436, 9.136, 14.956], [1.22, 5.364, 14.841], [8.695, 6.424, 19.339], [4.019, 9.322, 16.12], [5.383, 2.365, 20.96], [0.859, 8.45, 12.761], [1.639, 7.927, 17.667], [7.271, 3.128, 16.981]]}, "structure_after_r2SCAN": {"cell_angstrom": [10.5, 10.5, 30.0], "elements": "O O O O O Si O Si O O O O Si O Si O Si O Si O O O O Si O Si Si Si O Si O O O Si O Si Si O Si Si O O Si O O Si O Si O O O O O O O Si Si O O O O Si O O O O O O Si O O Si O Hf O O O O Hf Hf O O Hf O O Hf O O Hf O Hf O O O O O Hf O Hf O O O O O O O Hf O O O Hf Hf Hf O O Hf O Hf Hf O O O Hf Hf Hf O O O O O O Hf Hf Hf O O Hf O O O O O O Hf Ta Pm O O O O O Ta O O O O O O O Ta O O O Ta Ta O O Pm O Ta", "tags": "00010111010101100110000000010110111000000010110111001100010111111011110112222121121122112121222212112222122121122112121222111122211211121111121211111111111111111111111111", "positions_angstrom": [[1.98, 3.914, 8.101], [7.871, 2.614, 8.219], [5.545, 5.747, 6.723], [4.982, 8.24, 10.633], [4.013, 0.08, 6.143], [1.214, 1.915, 11.994], [4.712, 3.857, 11.218], [0.175, 4.672, 11.788], [9.98, 6.447, 5.341], [6.987, 9.382, 15.174], [4.756, 4.007, 8.491], [2.598, 7.466, 11.825], [0.583, 4.335, 8.831], [7.27, 9.28, 10.294], [3.974, 7.021, 11.21], [0.914, 9.46, 9.081], [7.845, 2.907, 6.604], [0.102, 3.052, 11.996], [1.943, 0.13, 9.66], [8.814, 4.104, 6.083], [8.344, 1.584, 5.769], [6.611, 7.559, 8.4], [1.002, 4.284, 5.687], [5.262, 9.753, 6.759], [1.362, 9.98, 6.567], [8.335, 0.04, 6.291], [10.143, 5.045, 6.182], [6.902, 9.447, 13.507], [5.351, 8.254, 6.136], [7.465, 0.392, 10.994], [1.118, 0.639, 12.895], [2.798, 0.661, 8.395], [9.577, 8.815, 11.434], [8.192, 8.104, 11.342], [2.659, 2.668, 12.513], [9.176, 7.733, 5.98], [5.084, 4.227, 6.921], [10.095, 8.07, 7.276], [2.203, 3.553, 6.513], [0.196, 9.522, 7.632], [6.27, 3.27, 6.353], [4.989, 9.603, 8.346], [3.49, 2.928, 13.886], [9.394, 0.018, 7.546], [6.036, 1.02, 10.709], [4.99, 4.756, 9.866], [2.123, 1.965, 6.208], [5.333, 4.733, 12.482], [7.346, 8.093, 12.763], [8.695, 1.151, 10.291], [6.756, 10.362, 6.63], [8.835, 9.25, 5.362], [4.791, 6.247, 12.403], [8.038, 6.742, 10.609], [10.26, 2.956, 9.004], [2.582, 0.539, 6.795], [6.294, 7.138, 6.853], [2.783, 9.912, 10.818], [7.734, 7.048, 6.172], [4.733, 3.932, 13.76], [8.37, 3.74, 10.541], [7.822, 5.162, 11.168], [3.937, 6.004, 9.925], [1.221, 5.147, 12.96], [1.454, 1.487, 10.426], [10.331, 5.324, 7.784], [2.714, 3.531, 15.195], [0.784, 4.99, 10.297], [8.786, 2.611, 9.534], [6.925, 4.777, 12.527], [3.7, 4.014, 6.105], [5.887, 8.649, 9.37], [5.683, 6.902, 16.57], [1.468, 7.15, 22.942], [4.965, 0.467, 24.469], [-0.283, 0.781, 22.643], [4.964, 3.274, 24.407], [-0.354, 5.748, 19.264], [8.468, 1.9, 22.937], [6.891, 8.34, 17.041], [5.319, 9.869, 13.457], [1.465, 0.468, 24.464], [4.771, 0.753, 18.868], [-0.132, 0.06, 19.165], [4.969, 8.527, 24.416], [4.969, 7.151, 22.946], [5.008, 4.698, 20.086], [-0.313, 2.806, 18.905], [3.218, 9.816, 24.041], [1.699, 4.762, 20.319], [-0.281, 9.818, 24.039], [5.074, 9.904, 20.277], [3.217, 0.782, 22.649], [8.468, 5.715, 24.467], [4.963, 5.714, 24.469], [6.722, 8.559, 22.464], [1.4, 1.205, 19.06], [-0.283, 6.034, 22.647], [8.648, 0.926, 19.043], [4.958, 7.451, 20.936], [1.466, 5.714, 24.462], [3.217, 6.034, 22.647], [1.464, 3.274, 24.402], [6.717, 6.035, 22.654], [7.607, 9.748, 19.048], [3.211, 3.304, 22.452], [-0.285, 4.563, 24.032], [8.54, 7.288, 17.614], [-0.283, 8.554, 22.461], [8.376, 4.626, 20.616], [-0.182, 3.981, 20.474], [3.213, 4.564, 24.033], [4.966, 1.9, 22.94], [8.251, 1.962, 20.735], [7.668, 0.112, 12.612], [6.719, 9.817, 24.045], [8.375, 4.087, 16.387], [1.466, 1.899, 22.933], [6.61, 8.605, 20.421], [1.471, 8.525, 24.411], [8.466, 3.276, 24.406], [-0.288, 3.305, 22.448], [3.362, 3.652, 20.451], [5.063, 5.792, 18.102], [1.619, 6.285, 18.728], [1.437, 2.145, 17.189], [6.715, 3.308, 22.454], [6.718, 0.785, 22.656], [8.469, 8.526, 24.419], [1.696, 7.417, 20.526], [3.105, 4.782, 18.072], [6.716, 4.565, 24.038], [6.702, 3.459, 20.315], [3.348, 8.491, 20.256], [6.528, 2.098, 18.625], [8.472, 0.468, 24.466], [5.022, 0.112, 15.457], [1.472, 2.196, 20.806], [3.588, 7.169, 18.71], [8.26, 7.327, 20.714], [5.151, 3.903, 16.955], [3.226, 8.558, 22.459], [0.687, 4.794, 17.047], [8.469, 7.154, 22.947], [3.188, 3.115, 17.002], [4.246, 11.236, 11.892], [3.323, 2.36, 18.921], [6.406, 7.283, 18.913], [2.426, 6.383, 15.353], [6.499, 5.174, 10.032], [4.108, 1.45, 16.866], [10.11, 3.26, 16.744], [4.035, 1.443, 14.204], [6.457, 1.765, 15.587], [7.024, 4.793, 18.547], [9.29, 5.375, 12.081], [0.083, 3.355, 14.988], [5.593, 9.962, 17.423], [-0.436, 6.283, 14.933], [2.051, 8.151, 15.849], [2.858, -0.218, 19.174], [8.686, 1.765, 17.185], [0.915, 8.804, 14.648], [0.903, 5.231, 14.814], [8.294, 6.229, 19.143], [3.537, 9.297, 15.752], [5.006, 2.156, 20.791], [1.045, 8.961, 12.358], [1.229, 7.838, 17.522], [6.933, 2.955, 16.838]]}, "notes_on_the_results": {"known_limit": "Where our DFT code holds a lanthanide's 4f shell in the core, it uses pslibrary's PAW files with an added f projector. That projector was set by agreement with VASP, so a repeat in VASP isn't wholly independent. "}, "run_times": ["melt and quench of 2 cells with the learned potential PET-MAD, 64 runs (170 atoms): 2,063 to 6,745 s each on 4 vCPUs (AMD EPYC, Intel Xeon).", "r²SCAN relaxation in our DFT code, 128 runs (170 atoms): 132 to 729 s each on 16 vCPUs (AMD EPYC, Intel Xeon).", "HSE06 single point in our DFT code, 4 runs (170 atoms): 686 to 1,830 s each on 16 vCPUs (AMD EPYC, Intel Xeon)."]}